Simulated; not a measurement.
{"formula": "NiTi2(PO4)3", "space_group": "R-3c", "property": "orbital make-up of the electronic states", "method": {"name": "r²SCAN+U (U = 2.4 eV on Ni and 1.4 eV on Ti), with Löwdin's projections of the states", "program": "our DFT code", "known_error": "In our tests on eleven compounds of Cr to Ni, VASP's U, which acts on other orbitals than our DFT code's, gave the d states 1 to 9 points more of the valence edge, in one made the lowest empty state another band's, and moved the d states' centre up by up to 0.4 eV and the anion's p down by up to 0.6 in the five where those were compared, while another choice of orbitals often changes a share by 10 to 60% of itself."}, "notes": ["Our DFT code projects the states on free atoms' orbitals, made orthogonal by Löwdin's method, and our own script averages over energy, so counts and shares are approximate.", "A shell's centre is the mean energy of the middle 80% of its filled states, over all its element's atoms, and its marks are the means around their 10% and 90% points. Its count includes its share of the bonds, so a formally empty shell has one too.", "What a shell has below the lowest energy that is counted, as in the 2s bands of N, O and F, is left out, so its count can be short.", "Energies are from the valence-band top, and states are counted down to −12 eV. A shell may have gaps between its marks, so its centre is a mean and needn't be a level. Weight in a distant band can pull a mark far out, and the centre too.", "The U lowers the filled states of the shell that it acts on and raises the empty ones, so these figures depend on its size.", "The shares of the highest filled and the lowest empty state are means over any states that are degenerate with them. Those within 0.3 eV can differ, since a flatter band nearby can outweigh that state.", "The rest of the states lies in shells that aren't named, such as most elements' outer s, or in no orbital, as between the atoms. Most metals' empty p shells aren't projected on, so their neighbours' counts and shares take in part of that weight.", "The remaining notes are on the crystal's structure and ground state.", "In our tests on oxides, the gap in r²SCAN with a U missed measured ones by 0.5 eV on average, and was about as often too wide as too narrow.", "r²SCAN+U can choose the wrong magnetic order, or give one to a crystal that really has none."], "caution": "The crystal's structure or ground state is in some doubt; see the notes after the results.", "structure": {"cell": {"a": 8.594, "c": 20.403}, "sites": [["Ni", "6b", 0, 0, 0], ["Ti", "12c", 0, 0, 0.1436], ["P", "18e", 0.2965, 0, 0.25], ["O", "36f", 0.0092, 0.1993, 0.311], ["O", "36f", 0.0158, 0.1819, 0.9254]], "relaxed_in": "r²SCAN+U (U = 2.4 eV on Ni and 1.4 eV on Ti)", "starting_structure": "a calculated one from the Materials Project"}, "values": {"filled_shells": {"Ni 3d": {"electrons_per_atom": 8.2, "centre_eV": -5.63, "lower_mark_eV": -8.1, "upper_mark_eV": -4.2}, "Ti 3d": {"electrons_per_atom": 2.0, "centre_eV": -5.24, "lower_mark_eV": -9.4, "upper_mark_eV": -0.1}, "P 3p": {"electrons_per_atom": 1.0, "centre_eV": -8.01, "lower_mark_eV": -9.1, "upper_mark_eV": -5.3}, "O 2p": {"electrons_per_atom": 5.0, "centre_eV": -5.74, "lower_mark_eV": -9.3, "upper_mark_eV": -3.4}}, "shares_within_0.3_eV_of_the_valence_band_top_percent": {"Ti 3d": 86, "O 2p": 7, "P 3p": 2, "the rest": 5}, "shares_within_0.3_eV_of_the_conduction_band_bottom_percent": {"Ti 3d": 81, "O 2p": 15, "the rest": 3}, "shares_of_the_highest_filled_state_percent": {"Ti 3d": 86, "O 2p": 9, "P 3p": 2, "the rest": 4}, "shares_of_the_lowest_empty_state_percent": {"Ti 3d": 82, "O 2p": 14, "the rest": 4}, "other_spins_edge_below_the_valence_band_top_eV": 2.77, "other_spins_edge_above_the_conduction_band_bottom_eV": 0.67, "top_and_bottom_have_opposite_spins": false}, "ground_state": {"method": "r²SCAN+U", "program": "our DFT code", "energy_above_hull_meV_per_atom": 28, "magnetic_order": "ferromagnetic", "kind_of_order_is_decided_in_this_method": false}, "notes_on_the_results": {"notes": ["The remaining notes are on the crystal's structure and ground state.", "The lowest calculated mixture of competing phases rests on the fitted energy of Ni, with which that metal's compounds are usually off by 0.1 eV for each of its atoms, and seldom by over 0.3. Alloys and other metal-rich compounds of Ni are left out in r²SCAN+U, and one of them might lower the mixture.", "The magnetic order is undecided, since the lowest states are too close to rank with confidence.", "The electrons with a U may settle in several states, and this is the lowest that a search found in this cell."]}, "run_times": {"this_property": ["Our DFT code, r²SCAN+U single point with density of states (36 atoms, 5×5×5 k-mesh, 8×8×8 k-mesh for the density of states, spin-polarised): 98 s on 16 vCPUs (AMD EPYC)."]}}